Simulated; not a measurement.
{"formula": "NaPrCu2F8", "space_group": "I422", "property": "band gap", "method": {"name": "HSE06, without phonons or spin–orbit coupling", "program": "our DFT code", "known_error": "In our tests on 44 magnetic insulators of 3d metals, HSE06 missed the measured gap, mostly an edge of absorption, by 0.7 eV on average, and was usually too wide."}, "notes": ["Whether the gap is direct is judged in the zone of the magnetic cell, which is twice as large as the crystal's primitive cell and folds its bands.", "Real 4f levels can lie within the gap, and absorb light below it.", "Excitations within a partly filled d shell can absorb light far below this gap.", "The remaining notes are on the crystal's structure and ground state.", "Pr is calculated as trivalent, with its 4f electrons held in the core, so their moment and levels are left out. Its PAW file is pslibrary's, regenerated with an added f projector that was set by agreement with VASP.", "Pr's filled 4f level can really lie above the anions' bands, and narrow the gap greatly. Pr₂O₃'s measured optical gap is 3.9 eV (quoted by Boust et al., arXiv:2110.00400), while in our test HSE06 gave 5.3 with Pr's 4f shell frozen.", "r²SCAN can choose the wrong magnetic order, or give one to a crystal that really has none."], "values": {"band_gap_eV": 5.57, "gap_type": "indirect", "least_direct_gap_eV": 5.64, "sizes_of_the_largest_moments_within_atomic_spheres_μB": {"Cu": 0.81}}, "structure": {"cell": {"a": 5.475, "c": 10.474}, "sites": [["Na", "2a", 0, 0, 0], ["Pr", "2b", 0, 0, 0.5], ["Cu", "4d", 0, 0.5, 0.25], ["F", "16k", 0.1729, 0.3221, 0.6245]], "relaxed_in": "r²SCAN", "starting_structure": "a calculated one, made by putting other elements into a structure from the Materials Project or the Crystallography Open Database and relaxing it with the learned potential PET-OMat"}, "ground_state": {"method": "r²SCAN", "program": "our DFT code", "energy_above_hull_meV_per_atom": 9, "band_gap_eV": 2.39, "magnetic_order_without_4f_moments": "antiferromagnetic"}, "run_times": {"this_property": ["Our DFT code, HSE06 single point with band energies (24 atoms, 32 k-points, bands at 1 k-point, spin-polarised): 4.7 min on 16 vCPUs (Intel Xeon)."]}}